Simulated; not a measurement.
{"formula": "HfV2", "space_group": "I4/mmm", "property": "Bader charges", "method": {"name": "r²SCAN, with Bader's analysis of the density", "program": "our DFT code", "known_error": "In our tests on over 100 crystals, our DFT code's and VASP's mean charges of an element differed by 0.01 e in the median, and by about 0.3 e at most, in perchlorates, where our DFT code's match a calculation with all the electrons."}, "notes": ["A Bader charge is not an oxidation state: in a salt it's usually smaller, and in an alloy it also counts how the atoms share the space.", "Our own script averages the atoms' charges, and gives any maximum of the density on a bond between two like atoms of a non-metal or metalloid to those atoms.", "Electrons between the atoms, as in an electride, count as an atom's unless the density has a maximum there.", "The values leave out spin–orbit coupling.", "The remaining notes are on the crystal's structure and ground state.", "r²SCAN can give a metal moments that are too large, or that the real one lacks, and can choose the wrong order.", "r²SCAN's large moments on V made several metals' volumes over 5% too large in our tests."], "caution": "The crystal's structure or ground state is in some doubt; see the notes after the results.", "values": {"mean_charges_e": {"Hf": 0.55, "V": -0.27}, "mean_basin_volumes_Å3": {"Hf": 18.1, "V": 16.9}}, "structure": {"cell": {"a": 3.239, "c": 9.898}, "sites": [["Hf", "2a", 0, 0, 0], ["V", "4e", 0, 0, 0.325]], "relaxed_in": "r²SCAN", "starting_structure": "a calculated one from the Alexandria database"}, "ground_state": {"method": "r²SCAN", "program": "our DFT code", "energy_above_hull_meV_per_atom": 7, "magnetic_order": "antiferromagnetic"}, "notes_on_the_results": {"notes": ["The remaining notes are on the crystal's structure and ground state.", "In its magnetic order, a distortion strains the crystal by up to 1.6%, which is averaged out in the structure that is given."]}, "run_times": {"this_property": ["Our DFT code, r²SCAN single point with Bader charges (6 atoms, 900 k-points, spin-polarised): 68 s on 4 vCPUs (Intel Xeon)."]}}